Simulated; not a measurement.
{"formula": "Fe2MnGa", "space_group": "I4mm", "property": "relaxed structure and ground state", "method": {"name": "B3LYP", "program": "dft", "in_general": "The crystal is relaxed with density functional theory in a plane-wave PAW code, using B3LYP, a hybrid functional that was fitted to molecules, with a fifth of exact exchange, with spin. DFT starts from a learned potential's guess (PET-MAD or PET-OMat) where that lies near the starting structure, and from the starting structure too where the guess goes far. A few collinear magnetic orders are tried wherever a moment survives, and the relaxation keeps the starting symmetry unless such an order lowers it. All this is at 0 K, for perfectly ordered crystals, without zero-point energy, spin–orbit coupling, a Hubbard U or long-range dispersion forces. Here r²SCAN relaxes each crystal first and searches its magnetic orders. B3LYP then relaxes it again on a coarser k-mesh, and its energy is corrected to the usual mesh by the change that r²SCAN shows between the two. In HSE06, where we tested it, that leaves an error of about 2 meV per atom in an insulator, and up to 20 in a metal. Where both functionals give a crystal no moments and a gap of over 0.15 eV, and r²SCAN shows that the coarser mesh displaces its structure, that is corrected in the same way.", "caveats": ["In a magnetic alloy or element, B3LYP has several states of the d orbitals, and one of lower symmetry may lie below this one. In our tests in HSE06 one did in four of eight such metals, by 0.04 to 0.21 eV per atom. Opposed spins can themselves lower the symmetry and reach such a state, so the difference between the two orders may be off by as much."]}, "notes": ["In a magnetic alloy or element, B3LYP has several states of the d orbitals, and one of lower symmetry may lie below this one. In our tests in HSE06 one did in four of eight such metals, by 0.04 to 0.21 eV per atom. Opposed spins can themselves lower the symmetry and reach such a state, so the difference between the two orders may be off by as much.", "B3LYP began from r²SCAN's result, and ran on a coarser k-mesh. Its energy is corrected to the usual mesh by the change that r²SCAN shows between the two, which in a metal leaves it uncertain by 5 to 20 meV per atom."], "structure": {"cell": {"a": 3.711, "c": 8.204}, "sites": [["Fe", "4b", 0, 0.5, 0], ["Mn", "2a", 0, 0, 0.2503], ["Ga", "2a", 0, 0, 0.7409]], "relaxed_in": "B3LYP", "starting_structure": "a calculated one from the Materials Project", "before_relaxation": {"space_group": "Fm-3m", "cell": {"a": 5.693}, "sites": [["Fe", "8c", 0.25, 0.25, 0.25], ["Mn", "4a", 0, 0, 0], ["Ga", "4b", 0.5, 0.5, 0.5]]}}, "values": {"volume_Å3_per_atom": 14.12, "density_g_per_cm3": 6.95, "formation_energy_eV_per_atom": -0.005, "band_gap_eV": 0.0, "magnetic_order": "antiferromagnetic", "net_spin_moment_μB_per_formula_unit": 0.0, "largest_atomic_spin_moment_μB": 3.95}, "notes_on_the_results": {"notes": ["Relaxed Fe₂MnGa: space group I4mm, 4 atoms in the primitive cell, 14.12 Å³ per atom, 6.95 g/cm³", "The crystal began in space group Fm-3m with 4 atoms in the primitive cell, and lost some of that symmetry.", "Neighbours: Fe has 4 Fe at 2.62 Å, 4 Ga (2 at 2.71 and 2 at 2.82 Å) and 4 Mn (2 at 2.76 and 2 at 2.77 Å) [cuboctahedron]. Mn has 4 Ga at 2.63 Å and 8 Fe (4 at 2.76 and 4 at 2.77 Å) [cuboctahedron]. Ga has 4 Mn at 2.63 Å and 8 Fe (4 at 2.71 and 4 at 2.82 Å) [cuboctahedron]. The shortest Mn–Mn distance is 3.71 Å and Ga–Ga 3.71 Å.", "Formation energy: −0.005 eV per atom, from ferromagnetic bcc Fe (space group Im-3m), antiferromagnetic δ-Mn (space group Im-3m, not its usual form) and α-Ga (space group Cmce).", "Magnetism: antiferromagnetic, with no net moment. Spins are parallel out to 2.62 Å, and opposed in half of the Fe–Mn pairs at 2.77 Å and in none of the Fe–Fe pairs at 3.71 Å. The spins form (001) layers 2.1 Å apart, two up and two down. The moments within atomic spheres, whose radii are about 0.4 of each atom's shortest bond and so grow with it, are Fe ±2.96, Mn ±3.94, Ga ±0.07 μB. r²SCAN searched the magnetic orders from 25 collinear starts, and its best with opposed spins was then relaxed in B3LYP, as were parallel spins. In B3LYP it lies 269 meV per Fe or Mn atom below them, give or take 27 on these k-meshes. In r²SCAN itself, the best order with opposed spins lies 153 meV per Fe or Mn atom below parallel spins.", "r²SCAN had relaxed the crystal to 12.75 Å³ per atom.", "Band gap (B3LYP): none, so it is a metal."]}, "run_times": {"this_calculation": ["The learned potential PET-OMat, first guess at the structure, which DFT may not use (4 atoms): 9 s on 4 vCPUs (AMD EPYC).", "r²SCAN single point, 31 runs: from 4 s (4 atoms, 9×9×9 k-mesh, spin-polarised, light settings) to 24 s (8 atoms, 768 k-points, spin-polarised) on 4 vCPUs (AMD EPYC), summing to 4.3 min.", "r²SCAN relaxation, 2 runs (4 atoms, 9×9×9 k-mesh, spin-polarised): 7 s (5 steps) and 14 s (7 steps) on 4 vCPUs (AMD EPYC).", "r²SCAN relaxation, 5 runs (spin-polarised): from 5 s (8 atoms, 384 k-points, 3 steps) to 15 s (8 atoms, 392 k-points, 15 steps) on 16 vCPUs (AMD EPYC), summing to 53 s.", "r²SCAN single point, 4 runs (8 atoms, spin-polarised, light settings): from 9 s to 46 s (both of those: 256 k-points) on 4 vCPUs (AMD EPYC), summing to 82 s.", "B3LYP single point, 3 runs (spin-polarised): from 2.1 min (4 atoms, 432 k-points) to 8.7 min (8 atoms, 216 k-points) on 16 vCPUs, summing to 17 min.", "B3LYP single point, with its SCF unconverged, 2 runs (4 atoms, 432 k-points, spin-polarised): 15 to 28 s each on 16 vCPUs (AMD EPYC).", "B3LYP relaxation, 2 runs (spin-polarised): 22 min (4 atoms, 432 k-points, 7 steps) and 62 min (8 atoms, 216 k-points, 6 steps) on 16 vCPUs (Intel Xeon).", "Together these used 28 vCPU-hours."]}}